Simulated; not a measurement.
{"subject": "Segregation of Cl in place of Ni to the metastable form of the coincidence interface of NiAl(110) with N-terminated wurtzite AlN(000-1)", "series": ["Guests in place of Ni at the metastable form of the coincidence interface of NiAl(110) with N-terminated wurtzite AlN(000-1), in which the guest changes", "Cl in place of Ni at the interfaces of NiAl (CsCl type), in which the other material or the faces that meet changes"], "method": "Plane-wave PAW r²SCAN, at a cutoff of 510 eV, with no spin–orbit coupling, zero-point energy or entropy. The periodic cell has 196 sites and one guest for every 0.93 nm² of the interface, 8.1 Å from its images. Its size is fixed, and its second interface, whose atoms are held, is 14.2 Å away across the NiAl. The learned potential PET-MAD proposed forms at the interface from 69 starts. r²SCAN relaxed 7 of those forms, mostly the likeliest to be lowest. The perfect crystal, in a cell of 128 sites, was searched likewise. Throughout, the perfect crystal included, the guest replaces one Ni atom. It may prefer another sort of site, which isn't compared here. A guest beside a vacancy wasn't tried, and a large one may lie lower there. Nor was it tried on the sites of the AlN or inside that, where it may lie lower. Relaxations ran to 0.015 eV/Å, looser than the program's default, on 4 k-points with a Gaussian smearing of 0.25 eV. Each energy is a single point on 26 k-points, at a smearing of 0.15 eV, with a search for lower electronic states, extrapolated to no smearing. In those the program solves a few k-points and interpolates to the rest, which isn't its default, and the search's trials take a coarser mesh. The other cells' meshes are about as dense. The other methods are such single points on r²SCAN's lowest structures, scaled to their own volume of NiAl: PBEsol (480 eV, lengths × 0.9993) and RPBE (480 eV, lengths × 1.0186). Neighbours are an element's atoms up to 1.25 times as far as its nearest. A segregation energy is a form's energy less that of the guest's lowest form in the perfect crystal, so a negative one means that the interface binds it. Whether the guest would dissolve or precipitate isn't tested.", "known_errors": "In our tests on 6 cases at interfaces, twice the area moved the lowest segregation energy by 0.04 eV on average (8% of the mean size, and at most 0.11 eV), and the change in the work of separation by 0.07 eV on average (8% of the mean size, and at most 0.18 eV). Harder searches on other potentials found a form over 0.05 eV lower, in the bulk or at the interface, in none of 20 random cases, and on the faces in 4 of 20. None of those tests had a compound wire or SiO2. ", "lab_check": "Too few measurements could be compared to pass or fail our segregation energies at interfaces. Against the only one, a loosely measured enthalpy at Al's interface with Al₂O₃, r²SCAN bound the guest too weakly, by 57% of the measured size.", "clean_interface": {"method": "r²SCAN", "surface_cells_of_wire_and_partner": [8, 11], "angle_between_their_shortest_lattice_vectors_deg": 12.4, "wire_strain_percent": 0, "partner_principal_strains_percent": [3.7, -2.7], "wire_thickness_A": 14.2, "partner_thickness_A": 10.2, "wire_atoms_in_a_full_layer": 16, "wire_atoms_added_at_the_interface": -4, "wires_outer_layers": [{"atoms": 12, "spacing_from_the_partners_first_layer_A": 1.83}], "pairs_across_the_interface": {"Al-Al": {"shortest_A": 2.63, "within_2.9_A": {"pairs_per_nm2": 5.4, "mean_A": 2.78}}, "Al-N": {"shortest_A": 1.88, "within_2.3_A": {"pairs_per_nm2": 7.5, "mean_A": 1.98}}, "Ni-Al": {"shortest_A": 2.69, "within_2.94_A": {"pairs_per_nm2": 6.5, "mean_A": 2.8}}, "Ni-N": {"shortest_A": 1.95, "within_2.34_A": {"pairs_per_nm2": 6.5, "mean_A": 2.01}}}, "work_of_separation_J_m2": 3.93, "parted_face": "The faces keep the interface's own arrangement or number of atoms, so they aren't both perfect.", "work_of_adhesion_against_a_perfect_face_J_m2": 3.37, "work_of_parting_one_layer_within_the_wire_J_m2": 3.3, "found_by": "learned potentials' searches over translations and the number of the wire's formula units, with the lowest forms relaxed in r²SCAN. The orientation and termination were chosen, and the interface was kept sharp.", "antisites": "The clean interface already has Ni near a site of the crystal's Al (0.9 Å from the plane). Sites here are named by their atoms in the clean cell. So a guest or vacancy in such an atom's place is really on the other sublattice, and its binding includes that antisite's removal, while the other element in its place restores the crystal's order."}, "doubts": ["Some of these results are doubtful; see the notes after them."], "in_the_perfect_crystal": [{"form": "in place of Ni", "r²SCAN": {"site_without_the_guest": {"neighbours": "8 Al at a mean 2.48 Å and 6 Ni at a mean 2.86 Å", "Voronoi_volume_A3": 11.7}, "guest_to_neighbours_A": {"Al": [2.58, 2.58, 2.59, 2.59, 2.59, 2.59, 2.6, 2.6], "Ni": [2.97, 2.97, 2.98, 2.98, 2.99, 2.99]}, "guest_Voronoi_volume_A3": 13.3, "largest_move_of_the_host_A": 0.12, "guest_Bader_charge_e": -1.19}}], "at_the_interface": [{"form": "off its site, 1.4 Å from the plane, with one Ni site left empty 1.7 Å away", "such_places_per_nm2": 1.08, "r²SCAN": {"site_without_the_guest": {"neighbours": "1 N at a mean 2.11 Å, 7 Al at a mean 2.56 Å and 3 Ni at a mean 2.85 Å", "Voronoi_volume_A3": 12.3}, "guest_off_that_site_A": 1.73, "guest_to_neighbours_A": {"Al": [2.25, 2.55, 2.75], "Ni": [2.27, 2.33], "N": [2.82, 2.84, 3.3]}, "guest_Voronoi_volume_A3": 16.0, "largest_move_of_the_host_A": 1.87, "guest_Bader_charge_e": -0.88, "segregation_energy_eV": -3.52}}, {"form": "in place of Ni, 0.9 Å from the plane (the roomiest site)", "such_places_per_nm2": 1.08, "r²SCAN": {"site_without_the_guest": {"neighbours": "1 N at a mean 1.96 Å, 4 Al at a mean 2.61 Å and 3 Ni at a mean 2.53 Å", "Voronoi_volume_A3": 14.4}, "guest_off_that_site_A": 0.36, "guest_to_neighbours_A": {"Al": [2.25], "Ni": [2.32, 2.36], "N": [2.69, 3.27]}, "guest_Voronoi_volume_A3": 17.9, "largest_move_of_the_host_A": 0.44, "guest_Bader_charge_e": -0.79, "segregation_energy_eV": -3.21}}, {"form": "off its site, 1.6 Å from the plane, with one Ni site left empty 1.9 Å away", "such_places_per_nm2": 1.08, "r²SCAN": {"site_without_the_guest": {"neighbours": "7 Al at a mean 2.42 Å and 5 Ni at a mean 2.86 Å", "Voronoi_volume_A3": 12.2}, "guest_off_that_site_A": 1.94, "guest_to_neighbours_A": {"Ni": [2.28], "Al": [2.3, 2.41], "N": [2.89, 3.0, 3.39]}, "guest_Voronoi_volume_A3": 17.3, "largest_move_of_the_host_A": 0.31, "guest_Bader_charge_e": -0.94, "segregation_energy_eV": -3.17}}, {"form": "off its site, 1.6 Å from the plane, with one Ni site left empty 1.8 Å away", "such_places_per_nm2": 1.08, "r²SCAN": {"site_without_the_guest": {"neighbours": "7 Al at a mean 2.41 Å and 4 Ni at a mean 2.74 Å", "Voronoi_volume_A3": 12.0}, "guest_off_that_site_A": 1.81, "guest_to_neighbours_A": {"Ni": [2.34], "Al": [2.37, 2.44, 2.69, 2.9], "N": [2.82, 3.22]}, "guest_Voronoi_volume_A3": 17.8, "largest_move_of_the_host_A": 0.34, "guest_Bader_charge_e": -0.96, "segregation_energy_eV": -3.06}}, {"form": "in place of Ni, 1.1 Å from the plane", "such_places_per_nm2": 1.08, "r²SCAN": {"site_without_the_guest": {"neighbours": "1 N at a mean 1.95 Å, 5 Al at a mean 2.53 Å and 3 Ni at a mean 2.66 Å", "Voronoi_volume_A3": 13.3}, "guest_off_that_site_A": 0.81, "guest_to_neighbours_A": {"Ni": [2.28], "Al": [2.32, 2.49], "N": [2.63, 3.21, 3.28]}, "guest_Voronoi_volume_A3": 18.3, "largest_move_of_the_host_A": 1.44, "guest_Bader_charge_e": -0.85, "segregation_energy_eV": -3.02}}, {"form": "off its site, 1.6 Å from the plane, with one Ni site left empty 1.6 Å away", "such_places_per_nm2": 1.08, "r²SCAN": {"site_without_the_guest": {"neighbours": "8 Al at a mean 2.53 Å and 6 Ni at a mean 2.85 Å", "Voronoi_volume_A3": 12.1}, "guest_off_that_site_A": 1.58, "guest_to_neighbours_A": {"Ni": [2.31, 2.38, 2.51], "Al": [2.45, 2.66, 2.74, 3.03], "N": [2.99, 3.03, 3.12]}, "guest_Voronoi_volume_A3": 16.3, "largest_move_of_the_host_A": 1.81, "guest_Bader_charge_e": -0.83, "segregation_energy_eV": -2.86}}, {"form": "off its site, 1.5 Å from the plane, with one Ni site (the tightest) left empty 1.7 Å away", "such_places_per_nm2": 1.08, "r²SCAN": {"site_without_the_guest": {"neighbours": "7 Al at a mean 2.44 Å and 5 Ni at a mean 2.72 Å", "Voronoi_volume_A3": 11.5}, "guest_off_that_site_A": 1.72, "guest_to_neighbours_A": {"Ni": [2.22, 2.46], "Al": [2.23, 2.32], "N": [2.97, 3.06, 3.2]}, "guest_Voronoi_volume_A3": 16.0, "largest_move_of_the_host_A": 0.67, "guest_Bader_charge_e": -0.98, "segregation_energy_eV": -2.28}}], "lowest_form": {"segregation_energy_eV": {"r²SCAN": -3.52, "PBEsol": -3.03, "RPBE": -2.97}, "agreement": "The methods agree on the sign. In r²SCAN, PBEsol and RPBE the interface binds the guest. They span 0.55 eV, or 16% of the largest."}, "cohesion": {"method": "The cell is parted between its two materials by 13 Å of vacuum, with a dipole correction, and relaxed. The change in the work of separation is the guest's energy on the faces less that in its lowest form at the interface (Rice and Wang's measure), so a positive one strengthens it and a negative one embrittles it. This is ideal brittle parting, with no plasticity, and it matters only as far as the guest gathers there. r²SCAN relaxed 4 of the potential's forms on the faces. The two materials stay joined at the cell's second interface.", "lab_check": "This sort missed its lab check, of the sign of a guest's effect on adhesion. With the guest in the lowest form that counted on either face, r²SCAN (in some cases r²SCAN+rVV10) had the right sign in 12 of 13 cases where it lowers a measured adhesion, and in 6 of 11 where it raises one (3 of 11 before we found values on oxides' faces unsound, and stopped counting them). With the guest kept on the wire's face those were 9 of 13 and 9 of 11. Most of the measurements are loose, and a bare face can be far more reactive than a real one.", "doubts": ["Some of these results are doubtful; see the notes after them."], "with_the_guest_on_the_face_of_the_wire": {"form": "1.7 Å beyond the outermost plane of the face of NiAl, with one Ni site left empty 2.6 Å away", "r²SCAN": {"site_without_the_guest": {"neighbours": "3 Ni at a mean 2.43 Å and 4 Al at a mean 2.71 Å"}, "guest_off_that_site_A": 2.61, "guest_to_neighbours_A": {"Al": [2.13]}, "largest_move_of_the_host_A": 0.16, "guest_Bader_charge_e": -0.84, "change_in_work_function_eV": 0.37, "segregation_energy_eV": -6.5}, "change_in_work_of_separation_eV_per_guest": {"r²SCAN": -2.98, "PBEsol": -2.63, "RPBE": -2.94}, "at_this_coverage": {"r²SCAN": {"J_m2": -0.51, "percent_of_the_clean_work": -13.1}}, "agreement": "The methods agree on the sign. In r²SCAN, PBEsol and RPBE it lowers the work of this parting, which may not be the easiest. They span 0.35 eV, or 12% of the largest."}, "with_the_guest_on_the_face_of_the_other_material": "No form there counted, so there's no value, though that parting may be the easier one.", "notes_on_the_results": {"doubts": ["In r²SCAN, PBEsol and RPBE, on the faces, the cell without the guest is magnetic, and the guest can change its moments.", "The clean NiAl parts more easily within itself, so this isn't where the joint would break, and its own atoms may also gain by staying on the other face.", "So its faces are metastable, and the value of a guest that disturbs them is unsure by up to about 0.6 eV."]}}, "structure": {"about": "The lowest form at the interface, relaxed in r²SCAN, in Å, from the guest outwards. The interface is normal to z.", "cell": [[0.0, 8.099, 0.0], [-11.454, 0.0, 0.0], [0.189, -0.338, 24.454]], "atoms": "Cl 0.00 0.00 0.00; Al -0.02 1.45 -1.72; Ni -1.52 -0.74 -1.51; Ni 1.43 -0.69 -1.70; Al 2.46 -0.52 0.44; Al 0.13 0.61 2.68; N 1.69 -0.58 2.19; N -1.72 0.10 2.26; Al -2.87 -0.55 0.76; Al 0.01 -2.75 -1.57; Ni -1.20 -2.97 0.44; N 0.45 2.43 2.19; Al 0.43 3.27 0.47; Al 2.80 1.45 -1.56; Al -2.93 1.36 -1.43; N -0.55 -2.76 2.30; Al -0.06 -0.69 -3.60; Al 1.23 -2.34 2.76; Al -1.89 -1.63 2.95; Ni -1.35 3.35 -1.42; Ni 1.43 3.37 -1.67; Ni -1.54 1.33 -3.50; Ni 1.45 1.33 -3.58; Al 2.83 -2.70 -1.45; Al -2.82 -2.74 -1.47; Ni 4.06 1.43 0.41; Ni 4.08 -0.61 -1.43; Al -2.83 3.29 0.51; Al -2.97 1.38 2.92; Al 3.36 -0.09 2.93; Ni -4.31 -0.67 -1.36; Al 2.25 2.81 2.82; Al -2.92 -0.70 -3.49; N 3.65 1.64 2.36; Al 2.87 -0.69 -3.59; Ni 1.44 -2.72 -3.52; N 0.15 0.60 4.64; Ni -1.48 -2.72 -3.53; Al -0.90 3.60 2.90; Ni -4.55 1.23 0.46; N -2.65 3.13 2.38; N -3.65 -1.98 2.31; Ni 2.80 3.96 0.42; Ni -4.17 -2.60 0.41; N 2.60 -3.53 2.26; Al -0.04 3.38 -3.61; N -4.70 0.91 2.42; N 1.19 -2.33 4.70; Al 5.34 -0.75 0.54; N 4.76 -1.27 2.30; N -1.93 -1.61 4.82; Al 1.52 -0.58 5.30; Al -1.58 0.16 5.34; Al -2.90 3.36 -3.47; Ni 4.24 3.39 -1.53; Ni -4.36 3.39 -1.35; Ni -4.33 1.32 -3.48; Al 2.89 3.37 -3.60; Al -0.02 1.31 -5.57; Ni 4.30 1.34 -3.54; Ni 1.43 -0.71 -5.58; Ni -1.48 -0.72 -5.57; N -2.96 1.36 4.82; N 3.29 -0.13 4.80; Al 0.49 2.35 5.31; Al -5.00 -0.83 3.00; N 2.22 2.81 4.74; Al 5.63 1.35 -1.50; Al 4.32 -3.04 2.82; N -0.89 3.55 4.79; Al -0.53 -2.79 5.36; Ni 4.30 -2.70 -3.47; Ni -4.32 -2.70 -3.47; Al -0.01 -2.73 -5.56; Al -4.02 -3.75 2.89; Al -2.88 1.31 -5.55; Al 2.87 1.31 -5.58; Al 5.67 -2.67 -1.44; Al 5.37 2.08 2.92; Al 5.58 3.49 0.51; Ni -1.47 3.34 -5.55; Ni 1.43 3.34 -5.57; Al 3.60 1.65 5.35; Al -5.74 -0.69 -3.46; Al -2.64 3.12 5.37; Al -2.89 -2.74 -5.55; Al 2.89 -2.73 -5.55; Al -3.67 -2.04 5.41; Al 2.55 -3.52 5.30; N -5.04 -0.86 4.85; Ni -4.31 -0.71 -5.55; Ni 4.34 -0.70 -5.55; N 4.31 -3.05 4.75; Al -4.72 0.91 5.39; Al 4.65 -1.32 5.38; N 5.69 3.85 2.36; N -4.02 -3.79 4.79; N 1.50 -0.55 7.21; N -1.62 0.18 7.24; N 5.36 2.09 4.81; Al -5.73 3.37 -3.49; Al 0.01 -0.73 -7.57; N 0.47 2.38 7.23; Ni -4.30 3.34 -5.54; N -0.57 -2.75 7.26; Ni 4.33 3.33 -5.58; Al 0.12 0.63 7.80; Ni -1.42 1.29 -7.60; Ni 1.45 1.29 -7.61; Al -5.71 1.31 -5.54; Al -2.86 -0.73 -7.57; Al 2.89 -0.73 -7.57; Ni 1.46 -2.76 -7.56; Ni -1.43 -2.75 -7.58; Al -1.94 -1.56 7.87; Al 0.01 3.32 -7.56; Al 1.17 -2.30 7.84; N 3.58 1.67 7.25; N -2.66 3.14 7.27; N 2.53 -3.49 7.22; N -3.69 -2.01 7.29; Al -5.72 -2.74 -5.53; Al 3.24 -0.10 7.80; Al -3.00 1.37 7.83; Al 2.21 2.85 7.83; Al -0.90 3.58 7.82; Al 5.68 3.85 5.34; N 4.63 -1.28 7.26; N -4.75 0.93 7.28; Al 2.89 3.32 -7.56; Al -2.86 3.32 -7.57; Ni -4.29 1.29 -7.56; Ni 4.32 1.30 -7.57; Ni -4.30 -2.74 -7.61; Ni 4.33 -2.76 -7.60; Al -5.08 -0.82 7.85; Al 4.27 -3.04 7.80; Al -5.72 -0.73 -7.57; Al -4.05 -3.77 7.81; Ni -1.41 -0.76 -9.56; N 0.10 0.60 9.68; Al 5.32 2.12 7.84; Al 0.04 1.26 -9.64; Ni 1.48 -0.78 -9.58; N 5.66 3.88 7.24; Al 0.05 -2.78 -9.59; Al -5.70 3.33 -7.57; N 1.15 -2.31 9.76; Al -2.84 1.28 -9.61; N -1.97 -1.58 9.79; Al 2.88 1.26 -9.64; Ni 1.49 3.30 -9.54; Ni -1.39 3.30 -9.56; N 3.24 -0.13 9.70; N -3.03 1.36 9.73; N 2.22 2.83 9.75; N -0.91 3.56 9.73; Al -2.86 -2.77 -9.63; Al 1.49 -0.53 10.33; Al 2.93 -2.78 -9.64; Ni -4.29 -0.73 -9.56; Al -1.64 0.21 10.38; Ni 4.33 -0.74 -9.58; Al 0.47 2.32 10.30; Al -0.58 -2.80 10.43; Ni 4.32 3.28 -9.55; Ni -4.29 3.31 -9.57; N 4.25 -3.06 9.68; Al -2.68 3.13 10.23; N -5.11 -0.85 9.76; Al 3.58 1.59 10.39; N -4.07 -3.79 9.70; Al -3.73 -2.06 10.35; Al -5.71 1.28 -9.61; Al 2.53 -3.51 10.40; N 5.31 2.11 9.75; Al 4.60 -1.33 10.29; Al -4.77 0.91 10.42; Al -5.71 -2.77 -9.68; Al 0.03 -0.78 -11.58; Ni -1.40 1.25 -11.66; Ni 1.47 1.21 -11.79; Al -2.82 -0.76 -11.59; Ni -1.35 -2.79 -11.58; Al 0.06 3.29 -11.53; Al 2.91 -0.77 -11.61; Ni 1.54 -2.82 -11.61; Al -2.81 3.28 -11.51; Al 5.63 3.89 10.30; Al 2.92 3.28 -11.57; Ni -4.30 1.28 -11.59; Ni 4.30 1.26 -11.64; Ni -4.24 -2.77 -11.75; Ni 4.37 -2.77 -11.87; Al -5.66 -0.75 -11.63; Al -5.70 3.27 -11.56"}, "notes_on_the_results": {"doubts": ["The clean interface is only metastable. "]}, "run_times": ["relaxations with the learned potential PET-MAD, which propose the guest's sites, 3 runs (128 to 196 atoms): 73 to 601 s each on 16 vCPUs (AMD EPYC, Intel Xeon).", "r²SCAN relaxation, 16 runs (128 to 196 atoms): 128 to 1,368 s each on 8 vCPUs (AMD EPYC, Intel Xeon).", "r²SCAN single point, with a search for lower electronic states, in the DFT code, 2 runs (128 to 196 atoms): 36 to 162 s each on one H200.", "r²SCAN single point, with a search for lower electronic states, in the DFT code, 8 runs (128 to 196 atoms): 394 to 3,064 s each on 16 vCPUs (AMD EPYC, Intel Xeon).", "PBEsol stresses of the perfect crystal, for its lattice, in the DFT code (2 atoms): 5 s on 16 vCPUs (AMD EPYC).", "PBEsol single point, with a search for lower electronic states, in the DFT code (128 atoms): 133 s on 16 vCPUs (Intel Xeon).", "PBEsol single point, with a search for lower electronic states, in the DFT code, 3 runs (128 to 196 atoms): 19 to 79 s each on one H200.", "RPBE stresses of the perfect crystal, for its lattice, in the DFT code (2 atoms): 7 s on 16 vCPUs (AMD EPYC).", "RPBE single point, with a search for lower electronic states, in the DFT code (128 atoms): 75 s on 16 vCPUs (AMD EPYC).", "RPBE single point, with a search for lower electronic states, in the DFT code, 4 runs (128 to 196 atoms): 23 to 95 s each on one H100.", "r²SCAN single point, with a search for lower electronic states, in the DFT code, in which at least one calculation stopped for want of memory (196 atoms): 1,736 s on 16 vCPUs (AMD EPYC).", "r²SCAN single point, with a search for lower electronic states, in the DFT code, 3 runs (196 atoms): 64 to 157 s each on one H100.", "PBEsol single point, with a search for lower electronic states, in the DFT code, 3 runs (196 atoms): 23 to 106 s each on one H100.", "RPBE single point, with a search for lower electronic states, in the DFT code, 2 runs (196 atoms): 23 to 96 s each on one H200.", "r²SCAN relaxation (196 atoms): 29 s on one H200.", "r²SCAN relaxation, 6 runs (196 atoms): 29 to 38 s each on one H100."]}